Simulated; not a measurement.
{"step": "Ir(cod)(Cp)* → Ir(cyclo[CCHCHCHCH])(cod)* + H*", "covered_by": "(Cp)*, 3 in the cell, or 1.6 a nm²", "abbreviations": {"cod": "1,5-cyclooctadiene, C8H12", "Cp": "cyclopentadienyl, C5H5"}, "face": "Ir(211)", "about": "Part of a network of reactions for the thermal atomic layer deposition of Ir on itself. The slab was cut from the crystal at rev-vdW-DF2's lattice (a = 3.859 Å), and is 8.5 Å thick, with its lowest 50% of atoms held. It has (111) terraces three atoms wide, between (100) steps. In rev-vdW-DF2's tests of this slab with Cl, CO and an adatom, a finer k-mesh than the energies' moved an energy of adsorption by up to 0.008 eV (0.4%), a wider cell (where the site was the same) by 0.009 eV (0.5%), and more held layers by 0.02 eV (1.2%), where the percentages are of those energies' mean size.", "method": "Plane-wave PAW DFT in our DFT code. rev-vdW-DF2 made the structures and vibrations, from starts that learned potentials proposed, and r²SCAN+rVV10, optB88-vdW and RPBE are single points on those structures. optB88-vdW is close kin to rev-vdW-DF2, so their agreement shows little. RPBE has no dispersion, so it binds large fragments too weakly, to the slab and to each other. A star marks what is adsorbed. Energies are electronic, with no zero-point energy unless they say so. PET-MAD ran with D3 dispersion. The slab is Ir120, with its lowest 60 atoms held, in a cell of 1.82 nm² by 30 Å, with a dipole correction. Its k-mesh is 2×2 shifted for structures and 2×2 shifted for energies, which are extrapolated from a Gaussian smearing of 0.2 eV. Each energy had a search for lower electronic states. rev-vdW-DF2's also tested for a magnet, and the other methods have spin only where it found one. In a bond or a structure the slab's atoms are marked (s) and the layer's (l), and z is from the slab's highest atom under the layer alone. Atoms count as bonded within 1.22 times the sum of their covalent radii plus 0.1 Å, and hollows of different stacking aren't told apart. Wavenumbers are with the slab held still, so by the reduced mass the stretch of a bond to one of its atoms is too low, by up to about half where that atom is much the lighter. The layer is held still too, so the stretch of a heavy atom's bond to one of its light atoms can be several times too low. The layer's copies are spectators, and whatever the equation names is added to them. Every structure has that same count, which stay whole on the slab but are arranged anew, and its energy is taken against the layer alone, as its own search arranged it, which needn't be the lowest way. What is added can squeeze the spectators into the rest of a small cell, which can cost more than on a wide face at this coverage. Only a metal atom that is added, bare or in a complex, may bond to spectators, and not if one of its ligands is their like. Any other bond to one counts as another species, and so as another step. Whether such a layer would form, or last at a process's temperature, isn't tested here. Each reactant and product is at its lowest found, in a cell of its own with the whole layer. But Ir(cod)(Cp)* was sought by landing the free molecule, so a lower form may lie behind a barrier. A path may pass through such a form, and the values still count from the given one.", "the_layer_alone_in_rev-vdW-DF2": {"copies_by_their_bonds": {"C to 1 Ir (×5)": 3}}, "search": "The learned potential PET-MAD began 18 scans and 40 guesses with the bonds half made, tried tops in 64 further arrangements of the spectators, and refined the lowest. A further search put DFT's top on the clean face among the spectators. Another search began from a low pose of Ir(cod)(Cp)* that DFT had relaxed. DFT tried only the lowest few paths, and a lower one may exist. Moves between sites, of the spectators too, are taken to be faster than the step.", "known_errors": ["Against 15 barriers of small molecules on Ru, Rh, Ir and NiAl, derived from measurements (three are those of functionals that match molecular beams, one of them RPBE), the mean absolute error was 0.41 eV (46% of the mean size) in rev-vdW-DF2, 0.50 (55%) in r²SCAN+rVV10, 0.35 (39%) in optB88-vdW and 0.16 (18%) in RPBE. On average rev-vdW-DF2 put the 7 from the gas 0.56 eV (77%) too low, the 5 splittings on the surface 0.29 eV (31%) too low and the 3 recombinations 0.28 eV (22%) too high. In rev-vdW-DF2, 29 differences between them of over 0.2 eV (0.87 on average) were 58% off, and 86% had the right sign. So rev-vdW-DF2 missed our pass mark (0.2 eV and 25%, with differences under 50% off and 85% right in sign). RPBE met it. Trends between faces are barely tested. No measured case had a halogen, a precursor or a large ligand, or was on Mo or a silicide.", "In all 26 whole reactions that were checked against tabulated enthalpies (of metal halides, carbonyls and RuO₄), all four methods put the way from the gaseous precursor to the film too far uphill, by a mean 1.6 to 1.9 eV a molecule (47% to 57% of the mean size). Their spread doesn't show this error, and how it's shared among the steps is unknown.", "That check is of clean faces. Among spectators only two values were checked, water's binding among O on Ru and CO's barrier to burning among O on Rh (with 0.44 of a layer, against the measured 0.5), and the mean absolute error was 0.18 eV (20% of the mean size) in rev-vdW-DF2, 0.33 (37%) in r²SCAN+rVV10, 0.18 (21%) in optB88-vdW and 0.27 (30%) in RPBE. These are too few for a pass.", "A lower arrangement may exist. A fragment that is no step's reactant has seldom had such a start.", "Of 161 random states and tops on covered faces, a search twice as long from another seed found one lower by over 0.1 eV for 29 (18%), by 1.12 eV at most, and only a higher one for 25. It found one for 1 of the 2 that had none.", "In 14 random cases with no spin in the narrower cells, VASP's r²SCAN+rVV10 gave the saddles' heights over their two ends within 0.008 eV of this program's on average (1.0% of their mean size), and 0.04 eV at worst."], "outcome": "The top is a saddle that was converged on DFT's forces, with a negative curvature along its mode. DFT relaxations from its two sides gave the structures before and after it. Those could stop at 0.05 eV/Å, so either may be a shelf and no true minimum.", "top_above_the_reactants_eV": {"clean": {"rev-vdW-DF2": 0.65, "r²SCAN+rVV10": 0.66, "optB88-vdW": 0.72, "RPBE": 0.61}}, "top_above_the_free_molecule_eV": {"clean": {"rev-vdW-DF2": -3.59, "r²SCAN+rVV10": -4.28, "optB88-vdW": -3.33, "RPBE": -0.24}}, "rates": {"about": "By transition-state theory, at kT/h over the highest in free energy of the top and the two sides, with no tunnelling, diffusion or count of equivalent paths. Where two fragments meet, a constant is per site, and is to be multiplied by both coverages. The adsorbate's atoms vibrate harmonically on a rigid slab, with imaginary modes and those under 50 cm⁻¹ raised to that, which understates the entropy of what is loosely bound. They leave out the layer's own vibrations and the entropy of its arrangements. The products apart have no energy here, so no rise to them is counted.", "°C": [200, 300, 400], "from_the_gas": {"about": "Of an ideal gas that is trapped at every collision, and then either leaves or takes this step, on 15 sites a nm². It assumes a free way to where the path begins, which may be a ready hole in the layer, so the real chance may be orders of magnitude lower.", "collisions_per_site_and_s_at_10_Pa": [4200.0, 3800.0, 3500.0], "log10_chance_per_collision_if_the_way_in_is_free": {"rev-vdW-DF2": [0.0, 0.0, 0.0], "r²SCAN+rVV10": [0.0, 0.0, 0.0], "optB88-vdW": [0.0, 0.0, 0.0], "RPBE": [-17.1, -15.3, -14.0], "range": [17.1, 15.3, 14.0], "range_without_RPBE": [0.0, 0.0, 0.0]}}}, "in_rev-vdW-DF2": {"apart": {"Ir(cod)(Cp)*": "Ir to 3 Ir; C to 1 Ir (×4)", "H*": "H to 2 Ir"}, "along_the_path": {"before": {"eV_against_the_top_on_the_structures_mesh": -0.08, "parting_C26–H27_Å": 1.19, "bonded": "Ir to 3 Ir; C to 2 Ir; H to 1 Ir (×2); C to 1 Ir (×3)"}, "top": {"eV_against_the_top_on_the_structures_mesh": 0.0, "parting_C26–H27_Å": 1.46, "bonded": "Ir to 3 Ir; C to 2 Ir; H to 1 Ir (×2); C to 1 Ir (×3)"}, "after": {"eV_against_the_top_on_the_structures_mesh": -0.64, "parting_C26–H27_Å": 3.18, "bonded": "Ir to 3 Ir; C to 2 Ir (×2); H to 1 Ir (×2); C to 1 Ir"}}, "at_the_top": {"bonds_to_the_slab_Å": {"Ir1–Ir(s)": [2.6, 2.62, 2.76], "C2–Ir(s)": [2.14, 2.4], "H3–Ir(s)": [1.8], "C24–Ir(s)": [2.17], "C26–Ir(s)": [2.04], "H27–Ir(s)": [1.73], "C28–Ir(s)": [2.42]}, "own_bonds_Å": {"C2–H3": 1.24, "Ir1–C4": 2.17, "C2–C4": 1.5, "C4–C6": 1.53, "C6–C9": 1.54, "Ir1–C12": 2.15, "C9–C12": 1.52, "Ir1–C14": 2.13, "C12–C14": 1.44, "C14–C16": 1.52, "C2–C19": 1.52, "C16–C19": 1.53, "Ir1–C22": 2.23, "C22–C24": 1.51, "C24–C26": 1.5, "C26–C28": 1.47, "Ir1–C30": 2.1, "C22–C30": 1.45, "C28–C30": 1.46}, "bader_charge_e": -0.32, "bader_charges_e": {"Ir1": 0.41, "C2": -0.17, "C4": -0.08, "C6": 0.05, "C9": 0.05, "C12": -0.09, "C14": -0.08, "C16": 0.04, "C19": 0.05, "C22": -0.1, "C24": -0.09, "C26": -0.13, "C28": -0.1, "C30": -0.11}, "work_function_eV": {"the_layer_alone": 4.24, "with_it": 3.83}, "wavenumbers_cm-1": "737i 64 77 94 117 143 146 173 195 213 230 254 273 298 303 314 329 347 407 458 475 493 525 591 606 622 647 691 693 745 763 778 787 807 812 815 825 856 873 882 885 899 934 945 957 966 979 994 997 1013 1032 1051 1083 1113 1120 1163 1174 1184 1193 1214 1227 1237 1261 1275 1296 1298 1312 1324 1334 1337 1405 1419 1430 1434 1454 1459 1460 1657 2873 2890 2894 2913 2927 2951 2954 2970 2974 2976 3007 3028 3059 3072 3094", "to_the_nearest_spectators_Å": ["H17–H(l) 1.79", "H15–H(l) 2.13", "H25–H(l) 2.20"]}}, "doubts": ["The barrier to getting through the layer from the gas has no estimate here, and may be what limits this step.", "Some of these results are doubtful; see the notes after them."], "notes_on_the_results": {"doubts": ["Ir(cod)(Cp)* has a ring that lies on the surface, and holds its Ir by only one carbon, so it's well on the way to splitting.", "Ir(cod)(Cp)* on the clean face has a ring that lies on the slab, and holds its Ir by only one carbon, so it's well on the way to splitting."]}, "run_times": ["a search for a fragment's layers with the learned potential PET-MAD (220 atoms): 7,544 s on 16 vCPUs (AMD EPYC).", "anneals by molecular dynamics, and relaxations with a learned potential, and not DFT (150 atoms): 92 s on one shared H100.", "relaxations with a learned potential, and not DFT (150 atoms): 2 s on one shared H100.", "rev-vdW-DF2 relaxation of a slab in our DFT code, 4 runs (150 atoms): 554 to 1,380 s each on 16 vCPUs (AMD EPYC).", "rev-vdW-DF2 single point on a slab in our DFT code, with a search for lower electronic states, 4 runs (150 to 181 atoms): 207 to 1,286 s each on 16 vCPUs (AMD EPYC, Intel Xeon).", "a search for a fragment's poses with the learned potential PET-MAD (151 atoms): 768 s on 16 vCPUs (AMD EPYC).", "a search for a step's saddles with the learned potential PET-MAD, 4 runs (151 to 181 atoms): 1,067 to 3,497 s each on 16 vCPUs (AMD EPYC, Intel Xeon).", "a search for a fragment's poses among spectators with the learned potential PET-MAD (181 atoms): 649 s on 16 vCPUs (AMD EPYC).", "rev-vdW-DF2 search for a saddle and its ends in our DFT code, with the learned potential PET-MAD choosing the steps, 2 runs (181 atoms): 2,717 to 6,636 s each on 16 vCPUs (AMD EPYC, Intel Xeon).", "r²SCAN+rVV10 single point on a slab in our DFT code, with a search for lower electronic states, 2 runs (150 to 181 atoms): 461 to 666 s each on 16 vCPUs (Intel Xeon).", "optB88-vdW single point on a slab in our DFT code, with a search for lower electronic states, 2 runs (150 to 181 atoms): 119 to 194 s each on 16 vCPUs (AMD EPYC, Intel Xeon).", "RPBE single point on a slab in our DFT code, with a search for lower electronic states, 2 runs (150 to 181 atoms): 90 to 91 s each on 16 vCPUs (AMD EPYC).", "rev-vdW-DF2 force constants of an adsorbate by finite differences in our DFT code, 6 runs (181 atoms): 1,798 to 6,631 s each on 16 vCPUs (AMD EPYC, Intel Xeon)."]}